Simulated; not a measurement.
{"formula": "SnBi", "space_group": "I-4m2", "property": "Mössbauer parameters", "of": {"nucleus": "119Sn"}, "method": {"name": "r²SCAN+rVV10", "program": "dft", "known_error": "In our tests its isomer shifts missed 27 measured ones by 0.12 mm/s on average, and its splittings were typically a quarter off, and too large for tin(II)."}, "notes": ["The parameters are for atoms at rest. Velocities are for the γ ray of 23.87 keV. The splitting has the sign of eQVzz, for the excited level's tabulated quadrupole moment Q of −132 mb (Stone, IAEA, INDC(NDS)-0833, 2021).", "The isomer shift is against CaSnO₃ or SnO₂, from the density at the nucleus by a straight line that is fitted to the measured shifts of 27 sites. How well it ranks similar crystals hasn't been tested.", "Spin–orbit coupling is left out, which can move the gradients at and beside Sn and Bi. In our tests it moved some heavy elements' by next to nothing, and Bi's in Bi₂Se₃ by over half."], "caution": "The crystal's structure or ground state is in some doubt; see the notes after the results.", "structure": {"cell": {"a": 6.11, "c": 3.251}, "sites": [["Sn", "2a", 0, 0, 0], ["Bi", "2c", 0, 0.5, 0.25]], "relaxed_in": "r²SCAN+rVV10", "starting_structure": "a calculated one from the Materials Project"}, "values": {"sites": {"Sn": {"isomer_shift_mm_per_s": 2.75, "quadrupole_splitting_mm_per_s": -0.01}}}, "ground_state": {"method": "r²SCAN+rVV10", "program": "dft", "energy_above_hull_meV_per_atom": 91, "magnetic_order": "none"}, "notes_on_the_results": {"notes": ["At Sn, a coarser mesh of k-points changes the quadrupole splitting by 0.01 mm/s.", "So its gradient, in 10²¹ V/m², isn't given as a value: Vzz = +0.098 along c (towards a neighbouring Sn) and η = 0.", "By Löwdin's projections, Sn's valence shell holds 1.68 s and 2.35 p electrons, of which the p orbital along the axis of Vzz holds 0.80 electrons, and the two across it 0.78 each on average. These counts move charge from anions to cations, so they compare only between sites with like neighbours, and to about 0.03 electron. In our tests an imbalance of under 0.2 electron followed the gradient poorly. In a few test crystals an s electron was worth about +3.6 mm/s of shift, and a p electron −0.4.", "The remaining notes are on the crystal's structure and ground state.", "Another structure of this formula, one built by analogy in space group Fm-3m, lies 23 meV per atom below the crystal."]}, "run_times": {"this_property": ["r²SCAN+rVV10 single point with electric field gradients (2 atoms, 19,652 k-points): 14 s on 16 vCPUs (AMD EPYC).", "r²SCAN+rVV10 single point with electric field gradients (2 atoms, 8,232 k-points): 26 s on 4 vCPUs (AMD EPYC).", "r²SCAN+rVV10 single point (2 atoms, 4,000 k-points): 20 s on 4 vCPUs (AMD EPYC).", "Together these used 6.8 vCPU-minutes."]}}